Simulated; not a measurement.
{"defect": "a dangling bond on Si, backed by one Ge, one O and one Si", "passivant": "P in place of the Si", "place": "0.6 Å into the Si₀.₇₅Ge₀.₂₅ from interface 1, the upper (001) face of Si₀.₇₅Ge₀.₂₅ under SiO₂", "stack": "HfO₂/SiO₂ on Si₀.₇₅Ge₀.₂₅(001)", "series": ["one dangling bond's passivants (at H102, a dangling bond on Si, backed by one Ge, one O and one Si) in a stack of HfO₂/SiO₂ on Si₀.₇₅Ge₀.₂₅(001), by the passivant", "P in place of the Si on the dangling bonds in a stack of HfO₂/SiO₂ on Si₀.₇₅Ge₀.₂₅(001)", "P in place of the X (X is the site's own atom), at the dangling bond that H102 leaves in a stack of HfO₂/SiO₂ on Si(001), and in stacks of the same bonding, by the channel's share of Ge"], "model": "The clean cell has 289 atoms and is 10.9 × 10.9 Å in the plane. It repeats 16 Å of Si₀.₇₅Ge₀.₂₅, 6 Å of amorphous SiO₂, 10 Å of amorphous HfO₂ and 6 Å of amorphous SiO₂, with no vacuum. The cell is a periodic stack of 16 Å of Si₀.₇₅Ge₀.₂₅(001), at Si's r²SCAN lattice in the plane, and 10 Å of amorphous HfO₂, of about 9.5 g/cm³, with 6 Å of amorphous SiO₂ between them on each side. The alloy is ordered, and its outermost plane on each face is all Si. The channel's two faces have 24 Si–O and 4 Si–H bonds, and 2 Si–Si between their own atoms. The film has just enough oxygen to close every shell. The learned potentials NEP89 and PET-MAD melted the film and cooled it over about 160 ps, with restraints that kept the faces' chosen bonds, the layers and a small dipole, and kept it from crystallising. It was chosen from several such quenches for a clean gap and a weak field in the channel, in r²SCAN, as HfO₂/SiO₂ on Si(001), whose elements were then changed. r²SCAN made and undid 12 defects in it, to let it settle, and relaxed its atoms and its period. A real interface has many local structures, and this is only one model.", "method": "Plane-wave PAW DFT in our DFT code, with waves that fade out about a cutoff of 510 eV and end at 561, the one k-point (¼, ¼, ¼) and 0.01 eV of Gaussian smearing. The meta-GGA r²SCAN and the screened hybrid HSE06 each relaxed all the atoms, at a fixed lattice. The learned potential PET-MAD, which knows no charge, relaxed 12 starts of the bare defect and 16 with the passivant, and proposed their forms. Rough neutral single points, and then the relaxed states' orbitals, suggested which charges could be stable with the Fermi level between about -1.6 and 2.5 eV on HSE06's scale below. No charge past ±4 was tried, nor past ±2 in a cell that differs from the clean one only by an O atom or an added H. r²SCAN relaxed the likeliest forms, and any that were built by rule, with the charge +1, 0 or −1 when bare and +2, +1 or 0 with the passivant. HSE06 relaxed the lowest of them, and further starts. Each charge's lowest state was then solved again with a free spin and a search for lower electronic states. A charge counts only if it stays at the defect, and its periodic images are removed by this study's own solution of Komsa and Pasquarello's model for layered dielectrics. The single points are only of the charges that HSE06 holds. So small a cell can't show a shallow level. A layer's band edges are calculated apart, in the same functional on a k-mesh, and lined up by the potential at its inner atoms. They are the bulk material's, and lack a thin layer's confinement, though a monolayer's are those of the lone sheet. A crystal's have r²SCAN's shift from spin–orbit coupling, which nothing else has, and a glass's lie in the tails of its bands. No energy has vibrations or temperature.", "known_errors": "Against 10 measured activation energies of H₂'s reaction with dangling bonds and of the H's loss, with zero-point terms, HSE06 was 0.35 eV off on average (16% of their size). That missed our marks, but beat predicting no change between like cases. The others' mean misses were: HISS 0.36 eV (17%), r²SCAN 0.39 eV (18%). At the Si and Ge of a channel, its barriers counted from H₂ in the gas were on average 0.33 eV too low (21%), and its energies to free an H atom 0.48 eV too high (18%). Some of the measured barriers count from H₂ dissolved in the oxide, which could move that first error by 0.1 eV (6%) either way. Those are all in Si, SiGe, SiC or SiO₂, and no other material's, passivant's or step's energy was checked. r²SCAN's anharmonic X–H stretches were on average 2.6% from 12 measured ones, some of them on free surfaces. That failed our check, as it did no better between like cases than predicting no change. Against 10 measured levels of dangling bonds at Si and SiC under SiO₂, HSE06 was 0.58 eV off on average (28% of the gap). That failed our check, as it did no better between like cases than predicting no change. On Si its +1/0 levels were on average 0.31 eV too low (28%), and its 0/−1 levels 0.13 eV too high (12%). On SiC those of a C adatom over a second-layer C, which may not be the measured centre, were 2.01 eV too high (62%). Against 46 measured levels of main-group defects in bulk crystals, placed in the middle of such stacks' channels, HSE06 gave a value for 43, and was 0.13 eV off on average (7% of the gap). That missed our marks, but beat predicting no change between like cases. Against 24 measured levels of transition metals placed likewise, HSE06 was 0.18 eV off on average (13% of the gap). That passed our check. Against 9 measured levels in insulators, which are less surely assigned, HSE06 gave a value for 7, and was 0.54 eV off on average (8% of the insulator's calculated gap), mostly too low. That missed our marks, but beat predicting no change between like cases. Against 36 measured valence offsets at insulators, HSE06 was 0.73 eV off on average (36% of their size), mostly too low. That missed our marks, but beat predicting no change between like cases. HSE06's isotropic hyperfine couplings were a median of 22% from 9 measured ones. That missed our marks, but beat predicting no change between like cases. This stack's HSE06 barrier for holes from amorphous HfO₂ into amorphous SiO₂, as a mean over its interfaces, is 0.54 eV (53%) under the median of 2 laboratories' measurements. A 4×4 k-mesh moved r²SCAN's formation energies of seven defects by up to 0.03 eV (about 1%) in a stack on Si that is 12 Å wide, and a Si vacancy's by 0.18 eV (about 5%) in one of 11 Å. The search for forms had one round unless the method says two, and it can miss a lower one, above all in a glass. After one round, a harder search put some charge over 0.1 eV lower in r²SCAN in 18 of 70 random defects, by 0.55 eV on average (19% of those formation energies) and up to 1.3. After two, a third round did so in 8 of 50 others, by 0.47 eV on average (23% of those formation energies) and up to 1.0. A state with fewer than two unpaired electrons had our DFT code's light search for lower electronic states, and its standard one lowered none of 180 such states. In 139 defects, VASP's r²SCAN levels on the same structures differed by 0.02 eV on average (0.8% of the first layer's HSE06 gap). In 73 cases drawn at random, a wider search from another seed found a passivated form over 0.1 eV lower in r²SCAN for 21, by up to 3.44 eV (74% of its binding energy). In 69 cases, VASP's r²SCAN binding energy on the same structures differed by 0.03 eV on average (0.5%).", "notes": ["Bare: At a level outside the gap of Si₀.₇₅Ge₀.₂₅, one of the two charges would in time give its carrier to those bands. It stays at the defect here, since this thin cell's gap is wider or its own atoms hold it.", "With the passivant: None of the other charges that were tried gave HSE06 a deep level in that range. This cell can't show a shallow level."], "conventions": "Edges, levels and orbitals count from each functional's own valence edge of Si₀.₇₅Ge₀.₂₅, where that layer comes nearest to the bare defect. A built-in field makes that edge vary with depth, which moves any energy that changes the charge. A binding energy is what it takes to remove the passivant, and a reaction energy is negative where passivation gives energy off. A solid element has its r²SCAN structure, a dense k-mesh, and no spin unless it's Cr, Mn, Fe, Co or Ni. An energy at an edge or at mid-gap has the Fermi level there in Si₀.₇₅Ge₀.₂₅, and each defect in its lowest held charge. Atoms keep their numbers in the clean stack, added ones follow those, and z runs across the layers. Each near atom is at its periodic image nearest the defect, so a bond may cross the cell's edge. An IAO charge is an atom's charge in our DFT code's intrinsic atomic orbitals.", "band_edges_eV": {"HSE06": {"Si₀.₇₅Ge₀.₂₅": {"valence": 0.0, "conduction": 0.91}, "amorphous SiO₂": {"valence": -4.22, "conduction": 3.25}, "amorphous HfO₂": {"valence": -3.46, "conduction": 2.1}}, "HISS": {"Si₀.₇₅Ge₀.₂₅": {"valence": 0.0, "conduction": 1.17}, "amorphous SiO₂": {"valence": -4.73, "conduction": 3.81}, "amorphous HfO₂": {"valence": -3.91, "conduction": 2.45}}, "TASK": {"Si₀.₇₅Ge₀.₂₅": {"valence": 0.0, "conduction": 0.84}, "amorphous SiO₂": {"valence": -3.99, "conduction": 4.51}, "amorphous HfO₂": {"valence": -3.19, "conduction": 2.13}}, "r²SCAN": {"Si₀.₇₅Ge₀.₂₅": {"valence": 0.0, "conduction": 0.57}, "amorphous SiO₂": {"valence": -3.6, "conduction": 2.76}, "amorphous HfO₂": {"valence": -2.92, "conduction": 1.52}}, "G₀W₀ from HSE06, in the bulk crystal, on HSE06's scale, with no like correction to the defect's levels": {"known_error": "G₀W₀'s edges aren't shown to be better than the hybrids'. It has no vertex terms or vibrations, its gap of Si is 1.41 eV, or 26% over the 1.12 measured at room temperature, and a start from r²SCAN made seven crystals' gaps 6 to 15% narrower.", "Si₀.₇₅Ge₀.₂₅": {"valence": -0.55, "conduction": 0.63}}}, "reaction_energy_at_mid-gap_eV": {"exchanging atoms with black P and Si": {"HSE06": -0.3, "HISS": -0.28, "r²SCAN": -0.2}}, "effect on the gap of Si₀.₇₅Ge₀.₂₅": {"bare, it has a deep level in the gap; with the passivant, it is neutral across the gap": ["HSE06", "HISS"], "bare, it is neutral across the gap; with the passivant, it is neutral across the gap": ["r²SCAN"]}, "lowest_held_charges_as_the_Fermi_level_rises_through_that_gap": {"bare": {"HSE06": ["+1", "0"], "HISS": ["+1", "0"], "TASK": ["+1", "0"], "r²SCAN": ["0"]}, "passivated": {"HSE06": ["0"], "HISS": ["0"], "r²SCAN": ["0"]}}, "charge_transition_levels_eV": {"bare": {"+1/0": {"HSE06": 0.27, "HISS": 0.34, "TASK": 0.04, "r²SCAN": 0.0}, "0/−1": {"HSE06": 1.13, "HISS": 1.44, "TASK": 1.08, "r²SCAN": 0.88}}, "passivated": "No deep level was found."}, "agreement_of_the_functionals": {"all_give_the_reaction_with_the_elements_one_sign": true, "all_give_one_effect_on_the_gap": false}, "bare_at_mid-gap_in_HSE06": [{"charge": "0", "net_spin_moment_mu_B": 1, "atoms": [{"atom": "Si91", "bonds_angstrom": {"O97": 1.659, "Si88": 2.324, "Ge81": 2.35}, "bond_angles_degrees": [107.1, 107.1, 111.8], "iao_charge": 0.54, "iao_charge_in_the_clean_stack": 0.69}], "largest_move_of_a_host_atom_angstrom": {"within 5 Å": 0.07, "beyond": 0.04}, "hirshfeld_spins": {"Si91": 0.55}, "hyperfine_couplings_MHz": [{"atom": "Si91", "isotope": "Si-29", "isotropic": -497.6, "principal_values": [-629.7, -433.1, -430.0]}, {"atom": "Si88", "isotope": "Si-29", "isotropic": -38.7, "principal_values": [-53.3, -32.5, -30.4]}, {"atom": "O97", "isotope": "O-17", "isotropic": -26.3, "principal_values": [-39.0, -20.3, -19.7]}, {"atom": "Ge81", "isotope": "Ge-73", "isotropic": -16.2, "principal_values": [-21.7, -13.9, -13.0]}], "localised_orbitals": [{"eV": -0.12, "spin": "up", "filling": 1.0, "share_on_the_near_atoms": 0.64, "largest_shares": {"Si91": 0.31, "Si88": 0.07, "Ge81": 0.06}}], "included_correction_for_periodic_images_eV": 0.0}], "passivated_in_HSE06": [{"charge": "0", "net_spin_moment_mu_B": 0, "atoms": [{"atom": "P290", "bonds_angstrom": {"O97": 1.658, "Si88": 2.285, "Ge81": 2.333}, "bond_angles_degrees": [101.6, 102.3, 106.1], "iao_charge": 0.37}], "new_bonds_angstrom": {"Ge81–P290": 2.33, "Si88–P290": 2.28, "O97–P290": 1.66}, "largest_move_of_a_host_atom_angstrom": {"within 5 Å": 0.12, "beyond": 0.04}, "included_correction_for_periodic_images_eV": 0.0, "near_atoms_angstrom": {"P290": [0.0, 0.0, 0.0], "O97": [-1.15, -1.14, 0.36], "Si88": [-1.19, 1.47, -1.29], "Ge81": [1.4, -1.16, -1.46], "O129": [-0.89, 0.64, 2.82], "Si94": [-2.26, -2.29, -0.09], "O272": [1.02, -1.29, 2.88], "Si217": [-0.43, -0.78, 3.45], "Si96": [-2.68, 2.51, 0.25], "Si90": [2.53, -2.75, -0.14], "O101": [2.98, -1.97, 1.21], "Ge80": [-2.64, 0.18, -2.69], "Ge73": [0.07, -2.62, -2.82], "O107": [-2.04, 2.77, 1.75], "Si175": [-1.15, 2.23, 3.0], "Si76": [2.88, 0.27, -2.64], "Si75": [0.13, 2.87, -2.67]}}], "charges_tried_and_not_held_with_the_passivant": {"HSE06": {"+1": "a hole lay in the stack's own filled states, wholly or in part"}, "r²SCAN": {"+2": "a hole lay in the stack's own filled states, wholly or in part", "+1": "a hole lay in the stack's own filled states, wholly or in part"}}, "run_times": ["r²SCAN relaxation in our DFT code, 7 runs (288 to 289 atoms): 182 to 389 s each on 16 vCPUs (AMD EPYC).", "search of the defect's forms with the learned potential PET-MAD, 2 runs (288 atoms): 265 to 300 s each on 16 vCPUs (AMD EPYC).", "r²SCAN single point with a search for lower states in our DFT code, 5 runs (288 to 289 atoms): 191 to 428 s each on 32 vCPUs (AMD EPYC, Intel Xeon).", "r²SCAN rough single points on the proposed forms in our DFT code, 3 runs (288 atoms): 79 to 306 s each on 16 vCPUs (AMD EPYC, Intel Xeon 6975P-C).", "r²SCAN relaxation in our DFT code, 4 runs (288 atoms): 171 to 1,080 s each on 32 vCPUs (AMD EPYC, AMD EPYC 9755, Intel Xeon).", "HSE06 relaxation in our DFT code, 3 runs (288 to 289 atoms): 473 to 2,516 s each on 32 vCPUs (AMD EPYC, AMD EPYC 9755).", "HSE06 single point with a search for lower states in our DFT code, 4 runs (288 to 289 atoms): 72 to 87 s each on one H200.", "HSE06 relaxation in our DFT code, 3 runs (288 atoms): 29 to 52 s each on one H200.", "HISS single point with a search for lower states in our DFT code, 3 runs (288 atoms): 103 to 119 s each on one H200.", "HISS single point with a search for lower states in our DFT code (289 atoms): 105 s on one H100.", "TASK single point with a search for lower states in our DFT code, 4 runs (288 to 289 atoms): 222 to 426 s each on 32 vCPUs (AMD EPYC).", "HSE06 single point with a search for lower states in our DFT code (288 atoms): 1,925 s on 60 vCPUs (Intel Xeon).", "HISS single point with a search for lower states in our DFT code (288 atoms): 2,806 s on 60 vCPUs (Intel Xeon)."]}